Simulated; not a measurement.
{"formula": "CsMnP4O12", "space_group": "P2_1", "property": "electric field gradients and quadrupole couplings", "method": {"name": "r²SCAN+U (U = 1.7 eV on Mn)", "program": "dft", "known_error": "In our tests on 74 crystals, none a known magnet or with a U, 83 quadrupole couplings lay typically 10% from the measured ones, but small ones can be far off, and in four salts with nearly degenerate d orbitals Fe's Mössbauer splittings were mostly 1.6 to 3 times too large."}, "notes": ["The gradients are for atoms at rest. Vzz is the tensor's principal value of largest size. A coupling is the size of eQVzz/h, for the isotope's tabulated quadrupole moment Q (Stone, IAEA, INDC(NDS)-0833, 2021). A site's number counts its element's sites in the structure's order.", "The gradients are those of the magnetic state, whose order, uneven filling of the orbitals or slight distortion can give a site a gradient or an asymmetry that the structure's symmetry forbids. Where it makes a site's atoms differ, the largest is given. An NQR line leaves out the hyperfine field of that order, which would split it.", "The remaining notes are on the crystal's structure and ground state.", "In our tests on oxides, the gap in r²SCAN with a U missed measured ones by 0.5 eV on average, and was about as often too wide as too narrow.", "r²SCAN+U can choose the wrong magnetic order, or give one to a crystal that really has none."], "caution": "The crystal's structure or ground state is in some doubt; see the notes after the results.", "structure": {"cell": {"a": 5.242, "b": 13.626, "c": 7.447, "beta": 102.32}, "sites": [["Cs", "2a", 0.1137, -0.0011, 0.3323], ["Mn", "2a", 0.0021, 0.2653, 0.0141], ["P", "2a", 0.2896, 0.6796, 0.3617], ["P", "2a", 0.3654, 0.3213, 0.4037], ["P", "2a", 0.4964, 0.9052, 0.9277], ["P", "2a", 0.5004, 0.6254, 0.0532], ["O", "2a", 0.1268, 0.2807, 0.2739], ["O", "2a", 0.135, 0.7602, 0.2456], ["O", "2a", 0.1594, 0.5904, 0.404], ["O", "2a", 0.2387, 0.897, 0.9769], ["O", "2a", 0.2467, 0.1327, 0.0038], ["O", "2a", 0.2736, 0.6817, 0.9394], ["O", "2a", 0.284, 0.3433, 0.9666], ["O", "2a", 0.337, 0.3757, 0.5675], ["O", "2a", 0.3967, 0.5147, 0.0425], ["O", "2a", 0.4431, 0.7283, 0.5477], ["O", "2a", 0.4684, 0.153, 0.7362], ["O", "2a", 0.4702, 0.8871, 0.7134]], "relaxed_in": "r²SCAN+U (U = 1.7 eV on Mn)", "starting_structure": "a measured one from the Crystallography Open Database"}, "values": {"sites": {"Cs": {"Vzz_1e21_V_per_m2": -9.05, "asymmetry": 0.48, "isotope": "133Cs", "quadrupole_coupling_size_MHz": 0.751, "highest_NQR_line_MHz": 0.157}, "Mn": {"Vzz_1e21_V_per_m2": -5.11, "asymmetry": 0.39, "Vzz_axis": "at 84° to its shortest bond (to O)", "isotope": "55Mn", "quadrupole_coupling_size_MHz": 40.7, "highest_NQR_line_MHz": 11.9}, "P1": {"Vzz_1e21_V_per_m2": -8.14, "asymmetry": 0.48}, "P2": {"Vzz_1e21_V_per_m2": -8.57, "asymmetry": 0.35}, "P3": {"Vzz_1e21_V_per_m2": -7.08, "asymmetry": 0.45}, "P4": {"Vzz_1e21_V_per_m2": -6.7, "asymmetry": 0.63}, "O1": {"Vzz_1e21_V_per_m2": 10.4, "asymmetry": 0.38, "isotope": "17O", "quadrupole_coupling_size_MHz": 6.41, "highest_NQR_line_MHz": 1.87}, "O2": {"Vzz_1e21_V_per_m2": 9.89, "asymmetry": 0.63, "isotope": "17O", "quadrupole_coupling_size_MHz": 6.12, "highest_NQR_line_MHz": 1.72}, "O3": {"Vzz_1e21_V_per_m2": 7.16, "asymmetry": 0.14, "isotope": "17O", "quadrupole_coupling_size_MHz": 4.43, "highest_NQR_line_MHz": 1.32}, "O4": {"Vzz_1e21_V_per_m2": 8.45, "asymmetry": 0.18, "isotope": "17O", "quadrupole_coupling_size_MHz": 5.23, "highest_NQR_line_MHz": 1.56}, "O5": {"Vzz_1e21_V_per_m2": 8.52, "asymmetry": 0.18, "isotope": "17O", "quadrupole_coupling_size_MHz": 5.28, "highest_NQR_line_MHz": 1.57}, "O6": {"Vzz_1e21_V_per_m2": 10.1, "asymmetry": 0.32, "isotope": "17O", "quadrupole_coupling_size_MHz": 6.25, "highest_NQR_line_MHz": 1.84}, "O7": {"Vzz_1e21_V_per_m2": 10.3, "asymmetry": 0.23, "isotope": "17O", "quadrupole_coupling_size_MHz": 6.36, "highest_NQR_line_MHz": 1.89}, "O8": {"Vzz_1e21_V_per_m2": 7.35, "asymmetry": 0.17, "isotope": "17O", "quadrupole_coupling_size_MHz": 4.55, "highest_NQR_line_MHz": 1.36}, "O9": {"Vzz_1e21_V_per_m2": 14.0, "asymmetry": 0.25, "isotope": "17O", "quadrupole_coupling_size_MHz": 8.7, "highest_NQR_line_MHz": 2.58}, "O10": {"Vzz_1e21_V_per_m2": 13.7, "asymmetry": 0.27, "isotope": "17O", "quadrupole_coupling_size_MHz": 8.47, "highest_NQR_line_MHz": 2.5}, "O11": {"Vzz_1e21_V_per_m2": 12.8, "asymmetry": 0.58, "isotope": "17O", "quadrupole_coupling_size_MHz": 7.9, "highest_NQR_line_MHz": 2.24}, "O12": {"Vzz_1e21_V_per_m2": 13.6, "asymmetry": 0.38, "isotope": "17O", "quadrupole_coupling_size_MHz": 8.4, "highest_NQR_line_MHz": 2.45}}}, "ground_state": {"method": "r²SCAN+U", "program": "dft", "energy_above_hull_meV_per_atom": 0, "magnetic_order": "ferromagnetic", "kind_of_order_is_decided_in_this_method": false}, "notes_on_the_results": {"notes": ["By Löwdin's projections, Mn's d orbitals hold 4.92 electrons, and dxy + dx²−y² − (dxz + dyz)/2 − dz² is −0.47, with z along the axis of Vzz. These counts move charge from anions to cations, so they compare only between sites with like neighbours, and to about 0.03 electron. A positive imbalance makes Vzz more positive, but uneven p orbitals, which aren't counted, often outweigh it.", "The remaining notes are on the crystal's structure and ground state.", "The magnetic order is undecided, since the lowest states are too close to rank with confidence.", "The electrons with a U may settle in several states, and this is the lowest that a search found in this cell."]}, "run_times": {"this_property": ["r²SCAN+U single point with electric field gradients (36 atoms, 80 k-points, spin-polarised): 2.0 min on 16 vCPUs (AMD EPYC).", "r²SCAN+U single point (36 atoms, 80 k-points, spin-polarised): 1.7 min on 16 vCPUs (AMD EPYC).", "Together these used 60 vCPU-minutes."]}}